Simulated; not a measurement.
{"formula": "Ti3P", "space_group": "I-4", "property": "plasma frequency and Fermi velocity", "method": {"name": "r²SCAN", "program": "The DFT code and BoltzTraP2 26.3.1", "known_error": "In our tests on 28 metals, its plasma frequencies missed the measured ones by 13% in the median and were mostly too high, most of all in the magnets Fe and FeSn, at 1.7 and 2.6 times the measured."}, "notes": ["BoltzTraP2 interpolated the bands from 860 irreducible k-points. The sums over the Fermi surface are at 300 K, without spin–orbit coupling. The plasma frequency is Drude's, unscreened. All electrons are taken to have one mean free path λ, which isn't calculated. Correlations that make electrons heavier are left out."], "structure": {"cell": {"a": 9.967, "c": 4.946}, "sites": [["Ti", "8g", 0.0285, 0.1388, 0.2277], ["Ti", "8g", 0.0816, 0.6091, 0.0194], ["Ti", "8g", 0.1805, 0.717, 0.4998], ["P", "8g", 0.0409, 0.2079, 0.7226]], "relaxed_in": "r²SCAN", "starting_structure": "a calculated one from the Alexandria database"}, "values": {"plasma_frequency_eV": 1.44, "rms_fermi_velocity_1e5_m_per_s": 1.38, "resistivity_times_mean_free_path_1e-16_ohm_m2": 35.8, "lowest_plasma_frequency_eV": 1.3, "highest_plasma_frequency_eV": 1.68, "resistivity_times_mean_free_path_along_best_axis_1e-16_ohm_m2": 27.2, "resistivity_times_mean_free_path_along_worst_axis_1e-16_ohm_m2": 42.6}, "ground_state": {"method": "r²SCAN", "program": "dft", "energy_above_hull_meV_per_atom": 16, "magnetic_order": "none"}, "notes_on_the_results": {"notes": ["The plasma frequency is 1.30 eV in the ab plane and 1.68 along c, with a root mean square of 1.44. On their own k-mesh, these sums have 0.64 states per eV and atom at the Fermi level.", "The resistivity times λ is 42.6 × 10⁻¹⁶ Ω m² in the ab plane and 27.2 along c, with a harmonic mean of 35.8.", "The remaining notes are on the crystal's structure and ground state.", "The crystal lies 16 meV per atom above another structure of this formula, one from the Materials Project in space group P4_2/n."]}, "run_times": {"this_property": ["r²SCAN single point with band energies, 7 runs (16 atoms, 180 k-points): from 16 s (bands at 50 k-points) to 65 s (bands at 860 k-points) on 16 vCPUs, summing to 4.8 min.", "BoltzTraP2, band interpolation and Boltzmann transport, 4 runs (16 atoms, 10 bands): from 3 s (50 irreducible k-points) to 7 s (860 irreducible k-points) on 4 vCPUs (AMD EPYC), summing to 16 s.", "Together these used 78 vCPU-minutes."]}}